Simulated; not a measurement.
{"formula": "BiVO4", "space_group": "I4_1/amd", "property": "point defect", "of": {"defect": "V on Bi's site"}, "method": {"name": "DD-RSH-CAM supercell at one k-point, with the atoms held where r²SCAN left them after a search in PBEsol, and corrected for its size", "program": "Our DFT code for the hybrid's energies, with VASP 6.6.1 for the search and the defect's orbitals, our DFT code for the band gap and the permittivities, and pydefect 0.10.1 for the correction", "known_error": "This sort of defect wasn't checked systematically, but donors' levels deeper than 0.1 eV were 0.4 eV from measured ones on average, and anion vacancies' 0.2 eV. Those checks against measurement, and any on this hybrid's levels in the notes, took its energies from VASP, and weren't repeated with our DFT code's, which are used here."}, "notes": ["Charges from +2 to −2 were calculated, in a supercell of 48 atoms whose images lie 9.7 Å apart. There, at one mean-value k-point, away from Γ, VASP relaxed 29 defect structures with PBEsol, and then, with r²SCAN, the best at each charge that the defect held. A relaxation stops, often at its first step in the second functional, once it is predicted to gain under 4 meV more in the first or 8 meV in the second, and that gain is counted. One that runs out of steps may have up to 50 meV left. The size correction (after Kumagai and Oba) uses a static permittivity of 49 to 52 by axis.", "Where V has a partly filled d or f shell, its levels are less sure, since its structures and spins come from semilocal functionals, and a hybrid too can misplace such a shell.", "Only the nearest neighbours are listed, so longer bonds may be left out.", "The remaining notes are on the crystal's structure and ground state.", "With spin–orbit coupling a gap in r²SCAN is usually too narrow, so it needn't be nearer the real one than the gap without."], "caution": "Some of these results are doubtful; see the notes after them.", "structure": {"origin_choice": 2, "cell": {"a": 7.303, "c": 6.441}, "sites": [["Bi", "4a", 0, 0.75, 0.125], ["V", "4b", 0, 0.25, 0.375], ["O", "16h", 0, 0.0689, 0.2059]], "relaxed_in": "r²SCAN", "starting_structure": "a measured one from the Crystallography Open Database"}, "values": {"host_band_gap_eV": 4.68, "stable_charges": [2, 1, 0, -2], "further_charges_may_be_stable": true, "transition_levels": [{"charges": "+2/+1", "above_valence_band_eV": 0.71, "below_conduction_band_eV": 3.96}, {"charges": "+1/0", "above_valence_band_eV": 1.45, "below_conduction_band_eV": 3.22}, {"charges": "0/-2", "above_valence_band_eV": 3.49, "below_conduction_band_eV": 1.19}]}, "ground_state": {"method": "r²SCAN", "program": "our DFT code", "energy_above_hull_meV_per_atom": 0, "magnetic_order": "none"}, "notes_on_the_results": {"notes": ["VASP then ran DD-RSH-CAM on five of the defect's structures and on the perfect cell, with the atoms held. Those are the states that were stable in r²SCAN or might become so, with any other spin that lay lowest in PBEsol but that neither of the two could hold, and the hybrid hasn't tested any other charge. The valence-band top is the perfect cell's highest level, moved by r²SCAN's step from its k-point to the true top, and the gap of 4.7 eV is DD-RSH-CAM's by our DFT code. These values leave out spin–orbit coupling, which narrows the ground state's gap by 0.20 eV. DD-RSH-CAM's share of exact exchange falls from 100% at short range to 19% at long range, which is the inverse of the crystal's electronic permittivity, and is half way between at 0.4 Å. Where a band edge is made of d levels whose shell isn't full, DD-RSH-CAM's gap can be far too wide: by 1 to 3 eV in the monoxides from MnO to NiO (Liu et al., 2020, J. Phys.: Condens. Matter 32, 015502). In our tests it is 0.7 eV too wide in TiO₂, whose shell is empty, and in LiCoO₂, whose cobalt has no moment, it is 6.5 eV where HSE06 gives 4.2. Our DFT code then ran each of VASP's DD-RSH-CAM supercells again, with its own PAW files, starting from VASP's spins, and sought no other spin. The hybrid's energies and forces, the potentials for its size corrections and the perfect cell's levels are all our DFT code's. VASP's runs give only the shapes and heights of the defect's orbitals, which decide whether a state counts, and the atoms' shares of the spin.", "As the Fermi level rises through the gap, the defect's charge goes from +2 to +1, then 0, then −2. (+2/+1) lies 0.71 eV above the valence-band top and 3.96 eV below the conduction-band bottom. (+1/0) lies 1.45 eV above the valence-band top and 3.22 eV below the conduction-band bottom. (0/−2) lies 3.49 eV above the valence-band top and 1.19 eV below the conduction-band bottom. It takes more than one electron at once, but there the charge −1 lies 0.02 eV higher, so near that a negative U isn't shown.", "At a charge of +2, it has 6 O at 1.76 to 2.13 Å, where Bi had 8 O at 2.39 to 2.51 Å (of which 2 O are now 3.26 Å away), and lies 0.4 Å off the site, and 2 O atoms have moved 0.8 to 0.9 Å towards the defect's site. At a charge of +1, with one unpaired electron and 90% of the atoms' spin on one V, it has 6 O at 1.83 to 2.09 Å, where Bi had 8 O at 2.39 to 2.51 Å (of which 2 O are now 3.18 Å away), and lies 0.4 Å off the site, and 2 O atoms have moved 0.6 to 0.8 Å towards the defect's site. At a charge of 0, with two unpaired electrons and 94% of the atoms' spin on one V, it has 5 O at 1.94 to 2.21 Å, where Bi had 8 O at 2.39 to 2.51 Å (of which 3 O are now 2.84 to 3.15 Å away), and lies 0.6 Å off the site. At a charge of −2, with four unpaired electrons and 60% of the atoms' spin on one V, it has 5 O at 1.91 to 2.35 Å, where Bi had 8 O at 2.39 to 2.51 Å (of which 3 O are now 2.69 to 3.17 Å away), and lies 0.4 Å off the site.", "At a charge of −2, DD-RSH-CAM leaves a force of 3.0 eV/Å, net of any in the perfect cell, on an atom, so that state might gain up to some tenths of an eV by relaxing.", "In the study in r²SCAN, the last electron at a charge of −2 is bound hardly more deeply, if at all, than one that traps itself in the perfect crystal, which gains 0.47 eV with its self-interaction avoided. So it may belong or pass to the host, and that charge may not be stable.", "Another form of this crystal is 1 meV per atom lower, so this one may be unstable to a distortion that this supercell can't hold.", "The remaining notes are on the crystal's structure and ground state.", "Without spin–orbit coupling, a wide gap in r²SCAN of an oxide of Bi is typically within about 10% of the measured edge of absorption."]}, "run_times": {"this_property": ["Our DFT code, r²SCAN DFPT permittivity and Born charges with their ground state (12 atoms, 5×5×5 k-mesh, further k-points of its own for the field's response): 11 s on 16 vCPUs (AMD EPYC).", "Our DFT code, RPA@r²SCAN dielectric matrix at one q-point with its ground state (12 atoms, 4 k-points, 717 empty bands, 150 eV screening cutoff): 14 s on 16 vCPUs (AMD EPYC).", "Our DFT code, DD-RSH-CAM single point (12 atoms, 4×4×4 k-mesh): 27 s on 16 vCPUs (AMD EPYC).", "Our DFT code, DD-RSH-CAM's screened stand-in single point with band energies (12 atoms, 4×4×4 k-mesh, bands at 3 k-points): 51 s on 16 vCPUs (AMD EPYC).", "Our DFT code, r²SCAN single point (12 atoms, 4×4×4 k-mesh): 8 s on 4 vCPUs (AMD EPYC).", "Our DFT code, HSE06 single point with band energies (12 atoms, 4×4×4 k-mesh, bands at 3 k-points): 38 s on 16 vCPUs (AMD EPYC).", "Our DFT code, r²SCAN single point with band energies (12 atoms, 5×5×5 k-mesh, bands at 4 k-points): 7 s on 4 vCPUs (AMD EPYC).", "Our DFT code, r²SCAN DFPT Γ-point phonons, permittivity and Born charges with their ground state (12 atoms, 5×5×5 k-mesh, further k-points of its own for the field's response): 34 s on 16 vCPUs (AMD EPYC).", "pydefect, finite-size charge corrections, 34 runs: 2 to 4 s each on 4 vCPUs, summing to 86 s.", "Our DFT code, DD-RSH-CAM single point of a supercell, 6 runs (48 atoms, 1 k-point): from 71 s to 17 min (spin-polarised) on 4 vCPUs (Intel Xeon), summing to 51 min.", "Its runs, timed or not, include those on the perfect crystal, and the semilocal search for the defect's structures."]}}